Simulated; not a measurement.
{"property": "migration barrier, by several methods", "host": "Y2O3", "host_structure": "bixbyite", "defect": "interstitial H", "charge": 1, "unpaired_electrons": 0, "definition": "The highest point of the lowest path that was found on which the guest can travel without end in at least one direction, counted from the defect's lowest form (a form is a relaxed local minimum), at a fixed charge and spin. As for diffusion in equilibrium, the path needn't pass through that form, though a guest that starts there has to get out of it first. The guest may take a host atom's site while that atom stays beside it (within 3.3 Å for the lowest form, unless the path has a lower one, and about 4.7 Å on the way, or 0.3 Å more in the larger cell). It leaves out the energy to form the defect, and any trapping at others. That path is r²SCAN's, for travel in all three dimensions. A rough first look in r²SCAN tried the charges +1 and −1. This one was taken as the lowest of those over part of the gap. It needn't be the stable one at a given Fermi level.", "in_every_method": "The structures are r²SCAN's, in fixed supercells on the host's r²SCAN lattice, and the other methods' values are at those. A method shares the doubts of those that it builds on. There is no zero-point, thermal or spin–orbit term, and the two functionals have no added dispersion term. The values are for supercells with no spin polarisation, and a state with opposite moments on two parts of the defect can be lower. A charged cell has a uniform background, and no correction, which would nearly cancel in a barrier.", "check_against_measurements": "The only measured barriers of interstitials in oxides were of H, Li and He in TiO₂, SnO₂ and In₂O₃. The methods agreed far better with each other than with those. The search can miss a lower form or path, which no later method would mend, and a measured barrier can include trapping or be along a harder direction.", "methods": [{"method": "r²SCAN", "program": "dft", "how": "Plane-wave PAW DFT, on the host's r²SCAN lattice, with the supercell fixed and all atoms free. Forms were relaxed from many starts and joined by climbing-image elastic bands, in r²SCAN at 420 eV, in 80 sites with one mean-value k-point. The search then went on from its low forms and hops in 320 sites with the Γ point. In all it took 101 relaxations and 63 bands in r²SCAN. r²SCAN's barrier is from single points on the deciding structures, at 520 eV with one mean-value k-point. Those runs were made earlier, and aren't among the times below.", "known_error": "It missed 5 measured barriers in oxides by 0.42 eV on average (at worst 1.16 too low).", "barrier_eV": 0.93}, {"method": "HSE06", "program": "dft", "how": "r²SCAN's value, plus the change from r²SCAN to HSE06 in self-consistent single points, in 80 sites at 520 eV with one mean-value k-point.", "known_error": "It missed 5 measured barriers in oxides by 0.44 eV on average (at worst 1.17 too low).", "barrier_eV": 0.94}, {"method": "RPA+ on r²SCAN's orbitals", "program": "dft", "how": "r²SCAN's value, plus the change from r²SCAN to exact exchange with random-phase correlation and a local short-range correction, evaluated once on r²SCAN's orbitals. That is for the whole cell of 80 sites at 500 eV, without the cores' correlation, at the one k-point (½, ½, 0).", "known_error": "It missed 5 measured barriers in oxides by 0.47 eV on average (at worst 1.16 too low). Another k-point moved its change by up to 0.24 eV in a test with a small gap, and by 0.03 or less in four others.", "barrier_eV": 1.04, "each_run_with_its_scf": ["15.3 minutes on 32 vCPUs, with 19 GiB", "15.9 minutes on 32 vCPUs, with 18 GiB"]}, {"method": "RPA+ on HSE06's orbitals", "program": "dft", "how": "HSE06's value, plus the change from HSE06 to exact exchange with random-phase correlation and a local short-range correction, evaluated once on HSE06's orbitals. That is for the whole cell of 80 sites at 500 eV, without the cores' correlation, at the one k-point (½, ½, 0).", "known_error": "It missed 5 measured barriers in oxides by 0.47 eV on average (at worst 1.16 too low). Other k-points moved its change by up to 0.05 eV in five hops in Si and Ge.", "barrier_eV": 1.03, "each_run_with_its_scf": ["24.6 minutes on 32 vCPUs, with 22 GiB", "17.8 minutes on 32 vCPUs, with 22 GiB"]}, {"method": "CCSD(T) embedded in RPA+", "program": "dft", "how": "The value in RPA+ on HSE06's orbitals, plus the change when coupled cluster with singles, doubles and perturbative triples replaces it for 56 electrons on and around 1 H, 3 O and 4 Y, in the same cell and at the same k-point. It keeps about 8 to 11 virtual natural orbitals for each occupied one, with an MP2 correction for more. The rest of the crystal stays in RPA+.", "known_error": "It missed 5 measured barriers in oxides by 0.46 eV on average (at worst 1.13 too low). A larger region or more virtual orbitals moved it by up to 0.03 eV in five simple closed-shell hops.", "barrier_eV": 1.02, "each_run_with_its_scf_and_rpa": ["46.2 minutes on 32 vCPUs, with 33 GiB", "50.9 minutes on 32 vCPUs, with 34 GiB"]}], "warnings_in_those_runs": {"correlation_precision": "With these settings, the correlated method runs partly below double precision."}, "structures": {"about": "r²SCAN's places in the smaller cell, in Å, of the atoms near the change, at the minimum and then at the saddle, where like atoms are paired by nearness. The saddle needn't lie beside the minimum, so the arrows needn't show a single hop, and an atom's periodic image may be nearer to the guest than the place that is shown. A star marks CCSD(T)'s region.", "unit_cell_ang": [[10.609, 0.0, 0.0], [0.0, 10.609, 0.0], [0.0, 0.0, 10.609]], "supercell_ang": [[0.0, 10.609, 0.0], [10.609, 0.0, 0.0], [0.0, 0.0, -10.609]], "atoms": ["H* 0.00 0.00 0.00 → -0.81 1.18 -1.87", "O* -0.67 0.62 -0.37 → -0.84 0.86 -0.68", "O* -0.97 1.22 -3.33 → -0.96 1.31 -3.07", "O* 1.37 -1.24 -0.49 → 1.47 -1.35 -0.48", "Y* 0.35 -0.31 -2.28 → 0.45 -0.45 -2.14", "Y* -2.39 2.07 -1.81 → -2.60 2.21 -1.69", "Y* -2.46 -0.28 0.98 → -2.36 -0.29 0.86", "Y* -0.02 2.48 0.97 → -0.05 2.42 0.87", "O 1.57 1.22 1.92 → 1.55 1.23 1.92", "O -1.00 -1.74 1.92 → -0.98 -1.75 1.92", "O -1.29 3.59 -0.58 → -1.35 3.69 -0.59", "O 1.93 1.11 -2.96 → 1.92 1.06 -2.94", "O -1.32 1.13 2.38 → -1.32 1.11 2.30", "O -1.32 -1.66 -2.95 → -1.28 -1.65 -2.93", "Y 2.96 -0.27 0.89 → 2.95 -0.27 0.91", "Y 0.62 -2.93 0.89 → 0.64 -2.94 0.91", "Y 0.65 2.40 -4.43 → 0.65 2.39 -4.39", "Y 0.29 -0.27 3.20 → 0.28 -0.26 3.19", "Y -2.37 -0.27 -4.43 → -2.38 -0.27 -4.37", "O -3.85 0.78 -3.05 → -3.88 0.83 -3.03"]}, "run_times": ["r²SCAN single point, in the DFT code, 2 runs (81 atoms): 9 to 11 s each on 16 vCPUs (AMD EPYC).", "HSE06 single point, in the DFT code, 2 runs (81 atoms): 40 to 54 s each on 16 vCPUs (AMD EPYC).", "RPA+ single point on r²SCAN's orbitals, in the DFT code, 2 runs (81 atoms): 919 to 957 s each on 32 vCPUs (AMD EPYC).", "RPA+ single point on HSE06's orbitals, in the DFT code, 2 runs (81 atoms): 1,070 to 1,479 s each on 32 vCPUs (AMD EPYC).", "CCSD(T) within RPA+ single point on HSE06's orbitals, in the DFT code, 2 runs (81 atoms): 2,771 to 3,054 s each on 32 vCPUs (AMD EPYC)."]}